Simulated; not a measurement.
{"formula": "K2Np2PuSe6", "space_group": "C2/m", "property": "plasma frequency and Fermi velocity", "method": {"name": "r²SCAN+rVV10", "program": "The DFT code and BoltzTraP2 26.3.1", "known_error": "In our tests on 28 metals, its plasma frequencies missed the measured ones by 13% in the median and were mostly too high, most of all in the magnets Fe and FeSn, at 1.7 and 2.6 times the measured."}, "notes": ["BoltzTraP2 interpolated the bands from 504 irreducible k-points. The sums over the Fermi surface are at 300 K, without spin–orbit coupling. The plasma frequency is Drude's, unscreened. All electrons are taken to have one mean free path λ, which isn't calculated. Correlations that make electrons heavier are left out.", "In reality an actinide's 5f bands are much changed by spin–orbit coupling and by correlation, which are left out, so these figures are only a rough guide wherever those bands reach the Fermi level.", "These are the figures of the magnetic order that is given, and can change much with that order.", "The remaining notes are on the crystal's structure and ground state.", "A partly filled 5f shell has several states in r²SCAN, and a calculation can end in one that is up to 0.1 eV per atom above the lowest, with another gap and another ranking of the magnetic orders.", "The ground state's moments on neptunium and plutonium are the spins alone, without the orbital moments that spin–orbit coupling brings. The real moments on neptunium and plutonium, and their order, may be quite different, or they may vanish.", "r²SCAN puts the filled 5f levels of neptunium and plutonium too high and the empty ones too low, which can close a gap, and then makes its magnetic order unreliable.", "r²SCAN+rVV10 can give a metal moments that are too large, or that the real one lacks, and can choose the wrong order."], "caution": "Some of these results are doubtful; see the notes after them.", "structure": {"cell": {"a": 7.316, "b": 12.619, "c": 8.005, "beta": 107.51}, "sites": [["K", "4g", 0, 0.1676, 0], ["Np", "4h", 0, 0.3338, 0.5], ["Pu", "2c", 0, 0, 0.5], ["Se", "4i", 0.2622, 0, 0.2941], ["Se", "8j", 0.2347, 0.1653, 0.7055]], "relaxed_in": "r²SCAN+rVV10", "starting_structure": "a calculated one from the Alexandria database"}, "values": {"plasma_frequency_eV": 0.73, "rms_fermi_velocity_1e5_m_per_s": 1.67, "resistivity_times_mean_free_path_1e-16_ohm_m2": 164, "lowest_plasma_frequency_eV": 0.06, "highest_plasma_frequency_eV": 1.14, "resistivity_times_mean_free_path_along_best_axis_1e-16_ohm_m2": 72.3, "resistivity_times_mean_free_path_along_worst_axis_1e-16_ohm_m2": null, "spin_polarisation_of_current_percent": 100}, "ground_state": {"method": "r²SCAN+rVV10", "program": "dft", "energy_above_hull_meV_per_atom": 17, "magnetic_order": "ferromagnetic"}, "notes_on_the_results": {"notes": ["The plasma frequency is 1.14 eV along a, 0.55 along b and 0.06 normal to the ab plane, with a root mean square of 0.73.", "The resistivity times λ is 72.3 × 10⁻¹⁶ Ω m² along a, 227 along b and 15000 normal to the ab plane, with a harmonic mean of 164. A product of over 999 isn't given as a value, since it is only rough, and the k-mesh's noise can make it far too low.", "The mean plasma frequency is 0.73 eV for the majority spin and 0.00 eV for the minority spin, which add in squares. In these sums the two spins have 0.24 and 0.00 states per eV and atom. With one relaxation time, the current's spin polarisation is 100%, in favour of the majority spin.", "A plasma frequency under 0.2 eV may be mostly the k-mesh's noise.", "In this method it has few carriers, whose number rests on a slight overlap of the bands, so these figures are only rough.", "The remaining notes are on the crystal's structure and ground state.", "The gap depends on the magnetic order: on the k-points of the final runs in r²SCAN+rVV10, an order with opposed spins at +19.9 meV per Np or Pu atom has a gap of about 0.6 eV, where the given order has none."]}, "run_times": {"this_property": ["r²SCAN+rVV10 single point with band energies, 5 runs (11 atoms, 294 k-points, spin-polarised): from 14 min (bands at 320 k-points) to 25 min (bands at 185 k-points) on 16 vCPUs (Intel Xeon), summing to 90 min.", "BoltzTraP2, band interpolation and Boltzmann transport, 3 runs (11 atoms, 7 bands): from 2 s (185 irreducible k-points) to 3 s (504 irreducible k-points) on 4 vCPUs, summing to 8 s.", "Together these used 24 vCPU-hours."]}}